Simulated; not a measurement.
{"formula": "BaPdAuSn2", "space_group": "P4/nmm", "property": "relaxed structure and formation energy", "method": {"name": "r²SCAN", "program": "dft", "known_error": "On alloys and other crystals with few anions or none in our tests, it missed measured formation enthalpies by 0.05 eV per atom and volumes by 1.5% on average. Its competing phases and elements may have used any of our builds. Put on one zero, their energies agreed within 0.13 meV per atom in nine of ten, but about one magnetic run in fifty ended in another state."}, "notes": ["A learned potential took the relaxation's first steps, and DFT finished it. No distortion of lower symmetry was looked for, except any that an order of spins or orbitals brings, so the crystal may be unstable against one.", "The values with spin–orbit coupling rest on a further run, with no atom moved. All the others leave it out.", "The hull is built from a list of measured and predicted phases of these elements, in the same method. Most of those were relaxed by a learned potential and then loosely by DFT, which in a few left the potential's cell as it was.", "In our tests the cohesive energies of 22 transition metals missed by 0.4 eV per atom on average, and a compound carries its elements' errors in proportion.", "The states at the Fermi level are averaged over about 0.1 eV.", "A label such as Sn1 counts that element's sites, in the structure's order.", "The formation energy is relative to bcc Ba, fcc Pd (ferromagnetic in r²SCAN, unlike the real metal; the moments lower that metal by about 10 meV per Pd atom), fcc Au and grey Sn.", "r²SCAN puts grey tin, the reference for Sn, about 0.1 eV per atom too far below white tin, the metal (against the real difference in Mehl et al., arXiv:2010.07168). So a metal's formation energy can be about 0.1 eV too high for each Sn atom, as our fit to measured intermetallics also finds, with a wide scatter. That changes its energy above the hull only where elemental Sn is a competing phase."], "structure": {"origin_choice": 2, "cell": {"a": 4.823, "c": 10.878}, "sites": [["Ba", "2c", 0.25, 0.25, 0.2461], ["Pd", "2c", 0.25, 0.25, 0.619], ["Au", "2a", 0.75, 0.25, 0], ["Sn", "2b", 0.75, 0.25, 0.5], ["Sn", "2c", 0.25, 0.25, 0.8676]], "relaxed_in": "r²SCAN", "before_relaxation": {"source": "a calculated one from the Open Quantum Materials Database", "space_group": "P4/nmm", "origin_choice": 2, "cell": {"a": 4.831, "c": 11.019}, "sites": [["Ba", "2c", 0.25, 0.25, 0.247], ["Pd", "2c", 0.25, 0.25, 0.6206], ["Au", "2a", 0.75, 0.25, 0], ["Sn", "2b", 0.75, 0.25, 0.5], ["Sn", "2c", 0.25, 0.25, 0.8663]]}}, "values": {"formation_energy_eV_per_atom": -0.696, "energy_above_hull_meV_per_atom": 0, "cohesive_energy_eV_per_atom": 3.91, "band_gap_eV": 0.0, "states_at_fermi_level_per_eV_per_atom": 0.48, "unenhanced_sommerfeld_coefficient_mJ_per_K2_per_mol_of_atoms": 1.14, "density_g_per_cm3": 8.9, "volume_Å3_per_atom": 25.31, "magnetic_order": "none", "formation_energy_with_spin_orbit_eV_per_atom": -0.696, "band_gap_with_spin_orbit_eV": 0.0, "states_at_fermi_level_with_spin_orbit_per_eV_per_atom": 0.48, "dimensions_of_bonding": 3, "is_polar": false, "nearest_neighbours_Å": {"Pd–Sn": 2.7, "Au–Sn": 2.81, "Ba–Au": 3.6}, "neighbours": {"Ba": "4 Au at 3.60 Å, 8 Sn (4 at 3.63 and 4 at 3.67 Å) and 4 Pd at 3.71 Å [1 more Sn at 4.12 Å]", "Pd": "5 Sn (1 at 2.70 and 4 at 2.74 Å) and 4 Ba at 3.71 Å", "Au": "4 Sn at 2.81 Å, 4 Au at 3.41 Å and 4 Ba at 3.60 Å", "Sn1": "4 Pd at 2.74 Å, 4 Sn at 3.41 Å and 4 Ba at 3.67 Å", "Sn2": "1 Pd at 2.70 Å, 4 Au at 2.81 Å and 4 Ba at 3.63 Å [1 more Ba at 4.12 Å]"}, "lowest_mixture_of_other_formulas": [{"formula": "BaPd2Sn2", "space_group": "P2_1/m", "share_of_atoms": 0.5, "formation_energy_eV_per_atom": -0.752, "structure_is_from": "OQMD"}, {"formula": "BaAu2Sn2", "space_group": "P4/nmm", "share_of_atoms": 0.5, "formation_energy_eV_per_atom": -0.641}], "energy_above_that_mixture_meV_per_atom": 0}, "notes_on_the_results": {"notes": ["Another structure of this formula, one from OQMD in space group P4/nmm too, lies 3 meV per atom below the crystal, which counts as a tie, and has nearly the same volume.", "The relaxed crystal is itself among the listed phases, one from OQMD.", "No lower state came from starting with parallel spins."]}, "run_times": {"relaxation_and_ground_state": ["The learned potential PET-MAD, first guess at the structure, which DFT may not use (10 atoms): 13 s on 4 vCPUs (AMD EPYC).", "r²SCAN single point, 5 runs (10 atoms): from 12 s (128 k-points, light settings) to 23 s (384 k-points) on 4 vCPUs (AMD EPYC), summing to 81 s.", "r²SCAN relaxation (10 atoms, 144 k-points, 5 steps): 26 s on 4 vCPUs (AMD EPYC).", "r²SCAN single point with band energies (10 atoms, 192 k-points, bands at 101 k-points): 11 s on 16 vCPUs (AMD EPYC).", "r²SCAN single point with density of states (10 atoms, 72 k-points, 576-point k-mesh for the density of states): 24 s on 4 vCPUs (AMD EPYC).", "r²SCAN+SOC single point with density of states (10 atoms, 72 k-points, 576-point k-mesh for the density of states): 24 s on 16 vCPUs (AMD EPYC).", "Together these used 19 vCPU-minutes."]}}